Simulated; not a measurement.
{"formula": "BaCuSF", "space_group": "P4/nmm", "property": "point defect", "of": {"defect": "S on F's site"}, "method": {"name": "HSE06 supercell at one k-point, with the atoms held where r²SCAN left them after a search in PBEsol, and corrected for its size", "program": "VASP 6.6.1, with our DFT code for the band gap and the permittivities, and pydefect 0.10.1 for the correction", "known_error": "This sort of defect wasn't checked systematically, but donors' levels deeper than 0.1 eV were 0.3 eV from measured ones on average, and anion vacancies' 0.5 eV; it binds localised holes less deeply than our study in r²SCAN, by up to 2 eV in the widest gaps."}, "notes": ["Charges from +1 to −1 were calculated, in a supercell of 64 atoms whose images lie 11.6 Å apart. There, at one mean-value k-point, away from Γ, VASP relaxed eight defect structures with PBEsol, and then, with r²SCAN, the best at each charge that the defect held. A relaxation stops, often at its first step in the second functional, once it is predicted to gain under 4 meV more in the first or 8 meV in the second, and that gain is counted. One that runs out of steps may have up to 50 meV left. The size correction (after Kumagai and Oba) uses a static permittivity of 12.2 to 14.0 by axis.", "Only the nearest neighbours are listed, so longer bonds may be left out.", "The remaining notes are on the crystal's structure and ground state.", "r²SCAN puts Cu's and Ag's filled d levels too high, so such a compound's gap is typically 0.6 to 1.1 eV too narrow, and can close."], "caution": "Some of these results are doubtful; see the notes after them.", "values": {"host_band_gap_eV": 2.76, "stable_charges": [0, -1], "further_charges_may_be_stable": true, "transition_levels": [{"charges": "0/-1", "above_valence_band_eV": 0.12, "below_conduction_band_eV": 2.64, "kind": "shallow acceptor"}]}, "structure": {"origin_choice": 2, "cell": {"a": 4.092, "c": 9.071}, "sites": [["Ba", "2c", 0.25, 0.25, 0.3209], ["Cu", "2a", 0.75, 0.25, 0], ["S", "2c", 0.25, 0.25, 0.8568], ["F", "2b", 0.75, 0.25, 0.5]], "relaxed_in": "r²SCAN", "starting_structure": "a calculated one from the Materials Project"}, "ground_state": {"method": "r²SCAN", "program": "our DFT code", "energy_above_hull_meV_per_atom": 0, "magnetic_order": "none"}, "notes_on_the_results": {"notes": ["VASP then ran HSE06 on two of the defect's structures and on the perfect cell, with the atoms held. Those are the states that were stable in r²SCAN or might become so, and the hybrid hasn't tested any other charge. The valence-band top is the perfect cell's highest level, moved by r²SCAN's step from its k-point to the true top, and the gap of 2.8 eV is HSE06's by our DFT code.", "As the Fermi level rises through the gap, the defect's charge goes from 0 to −1. (0/−1) is shallow: no deeper state of its hole was found, and a hydrogen-like model with a calculated band mass of 1.5 free-electron masses binds it by roughly 0.12 eV. No positive state was found to be stable in the gap (but no starting structure put a second hole into the first one's distortion).", "Counting from the valence-band top, the study from r²SCAN's energies, in the same gap, has (0/−1) at 0.15 eV. That study's energy at a charge of 0 isn't plain r²SCAN's, whose self-interaction tends to spread a carrier. The trapped hole's energy is taken from its orbital, as calculated in the same structure without that carrier.", "At a charge of −1, it has 4 Ba at 2.77 Å and 4 F at 3.04 Å, where F had 4 Ba at 2.61 Å and 4 F at 2.89 Å.", "A shallow level's depth isn't the hybrid's own, since the model takes its mass and permittivity from the study in r²SCAN. HSE06 often makes so wide a gap too narrow, by a few tenths of an eV or, in the widest, by over 2 eV, so levels may lie further from one edge or both than is given, and one just inside the true gap may be missed."]}, "run_times": {"this_property": ["Our DFT code, r²SCAN single point (8 atoms, 64 k-points): 16 s on 4 vCPUs (AMD EPYC 7R43).", "Our DFT code, HSE06 single point (8 atoms, 64 k-points): 10 s on 16 vCPUs (AMD EPYC).", "Our DFT code, r²SCAN single point with band energies (8 atoms, 128 k-points, bands at 4 k-points): 4 s on 4 vCPUs (AMD EPYC 9R45).", "Our DFT code, r²SCAN DFPT Γ-point phonons, permittivity and Born charges with their ground state (8 atoms, 100 k-points, further k-points of its own for the field's response): 63 s on 4 vCPUs (Intel Xeon 6975P-C).", "pydefect, finite-size charge corrections, 11 runs: 2 to 3 s each on 4 vCPUs (AMD EPYC), summing to 27 s.", "Its runs, timed or not, include those on the perfect crystal, and the semilocal search for the defect's structures."]}}